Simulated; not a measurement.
{"formula": "Zn8Se7S", "space_group": "F-43m", "property": "point defect", "of": {"defect": "N on Se's site", "site": ["Se", "4a", 0, 0, 0]}, "method": {"name": "HSE06 supercell at one k-point, with the atoms relaxed from where r²SCAN left them after a search in PBEsol, and corrected for its size, with r²SCAN's changes of energy in a larger supercell of 128 atoms", "program": "VASP 6.6.1, with our DFT code for the band gap and the permittivities, and pydefect 0.10.1 for the correction", "known_error": "Only two deep acceptors' levels were checked, which were 0.06 and 0.13 eV deeper than measured; those tests had no larger supercell and no relaxation in the hybrid."}, "notes": ["Only the nearest neighbours are listed, so longer bonds may be left out. An element's sites are numbered in the order in which the structure lists them.", "The remaining notes are on the crystal's structure and ground state.", "The gap in r²SCAN is typically 20 to 30% too narrow, by our tests."], "caution": "Some of these results are doubtful; see the notes after them.", "values": {"host_band_gap_eV": 2.47, "stable_charges": [0, -1], "transition_levels": [{"charges": "0/-1", "above_valence_band_eV": 0.12, "below_conduction_band_eV": 2.35, "kind": "shallow acceptor"}]}, "structure": {"cell": {"a": 11.264}, "sites": [["Zn", "16e", 0.1252, 0.1252, 0.1252], ["Zn", "16e", 0.6216, 0.6216, 0.6216], ["Se", "4a", 0, 0, 0], ["Se", "24g", 0.5006, 0.25, 0.25], ["S", "4b", 0.5, 0.5, 0.5]], "relaxed_in": "r²SCAN", "starting_structure": "an ordered model of a disordered alloy, made by putting other elements into a structure from the Materials Project or the Crystallography Open Database and relaxing it with the learned potential PET-OMat"}, "ground_state": {"method": "r²SCAN", "program": "our DFT code", "energy_above_hull_meV_per_atom": 5, "magnetic_order": "none"}, "notes_on_the_results": {"notes": ["Charges from +1 to −1 were calculated, in a supercell of 64 atoms whose images lie 11.3 Å apart. There, at one mean-value k-point, away from Γ, VASP relaxed 20 defect structures with PBEsol, and then, with r²SCAN, the best at each charge that the defect held. A relaxation stops, often at its first step in the second functional, once it is predicted to gain under 4 meV more in the first or 8 meV in the second, and that gain is counted. One that runs out of steps may have up to 50 meV left. The size correction (after Kumagai and Oba) uses a static permittivity of 9.4. Each of two sites of Se had its own search through the charges. The numbers here are for the site Se1, on which the defect costs least in r²SCAN, to within 0.05 eV, at a charge of −1.", "VASP then relaxed the perfect cell and four of the defect's structures in HSE06, on the same lattice. The perfect cell's atoms hardly moved. The valence-band top is the perfect cell's highest level, moved by r²SCAN's step from its k-point to the true top, and the gap of 2.5 eV is HSE06's by our DFT code.", "With r²SCAN, VASP also relaxed the states that are stable or nearly so in a larger supercell, of 128 atoms whose images lie 15.9 Å apart, and corrected them likewise. That changed their energies by +0.08 eV at 0 and −0.04 eV at −1. HSE06 wasn't run in that cell, and its energies at those charges are given the same changes.", "As the Fermi level rises through the gap, the defect's charge goes from 0 to −1. (0/−1) is shallow: no deeper state of its hole was found, and a hydrogen-like model with a calculated band mass of 0.75 free-electron masses binds it by roughly 0.12 eV. No positive state was found to be stable in the gap (though the crossing (+1/−1) lies only 0.13 eV inside the valence band).", "Counting from the valence-band top, the study from r²SCAN's energies, in the same gap, has (0/−1) shallow, about 0.12 eV from the valence-band top by a hydrogen-like model.", "At a charge of −1, it has 4 Zn at 1.97 Å, where Se had 4 Zn at 2.45 Å.", "At a charge of +1 it can rearrange, but the best such structure that was found misses being stable by 0.38 eV where it comes nearest: it has 3 Zn at 1.99 to 2.03 Å and 1 Se at 1.99 Å, where Se had 4 Zn at 2.45 Å (of which 1 Zn is now 4.11 Å away), and lies 1.1 Å off the site, and one Se atom has moved 1.0 Å towards the defect's site.", "The defect's own relaxation in HSE06 gained 0.02 eV at +1, 0.03 eV at 0 and 0.00 eV at −1.", "The levels on the other site are only for information, and are from r²SCAN's energies in the first supercell, counted from HSE06's valence-band top. On Se2 it costs 0.06 eV more in mid-gap, and has (0/−1) shallow, about 0.12 eV from the valence-band top by a hydrogen-like model.", "These further numbers aren't settled. Another state at a charge of 0 isn't counted, since some of the charge is in a band. If it is counted, then by HSE06's own states, at +1, 0 and −1, (0/−1) lies 0.05 eV above the valence-band top. The energy of so spread a hole depends on the cell. At its one k-point, the perfect crystal's highest filled level lies 0.13 eV below the valence-band top, and the hole gains up to 0.09 eV by exchange with itself.", "A shallow level's depth isn't the hybrid's own, since the model takes its mass and permittivity from the study in r²SCAN. HSE06 often makes so wide a gap too narrow, by a few tenths of an eV or, in the widest, by over 2 eV, so levels may lie further from one edge or both than is given, and one just inside the true gap may be missed."]}, "run_times": {"this_property": ["Our DFT code, r²SCAN single point (16 atoms, 3×3×3 k-mesh): 11 s on 4 vCPUs (AMD EPYC).", "Our DFT code, HSE06 single point with band energies (16 atoms, 3×3×3 k-mesh, bands at 1 k-point): 40 s on 16 vCPUs (AMD EPYC).", "Our DFT code, r²SCAN single point with band energies (16 atoms, 4×4×4 k-mesh, bands at 4 k-points): 17 s on 4 vCPUs (AMD EPYC).", "Our DFT code, r²SCAN DFPT Γ-point phonons, permittivity and Born charges with their ground state (16 atoms, 4×4×4 k-mesh, further k-points of its own for the field's response): 63 s on 16 vCPUs (AMD EPYC).", "pydefect, finite-size charge corrections, 21 runs: 1 to 3 s each on 4 vCPUs, summing to 42 s.", "Its runs, timed or not, include those on the perfect crystal, and the semilocal search for the defect's structures."]}}